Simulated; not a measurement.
{"film": "amorphous Zn₂SiO₄", "guest": "Bi", "charge": "+3", "method": "Plane-wave PAW DFT in our DFT code, at Γ, in fixed periodic cells with one added atom of the guest. Many starts were proposed by a learned potential, and r²SCAN found every structure here, with a cutoff of 330 eV, coarse grids and a held total spin. Energies are single points at those structures, with a free spin and the program's search for lower electronic states, in r²SCAN, r²SCAN+rVV10 and PBEsol at 570 eV, and in HSE06 and DD-PBE0 at 510 eV. (The cutoffs are smooth, and the program's warnings quote their upper ends, 10% higher.) Another method may prefer another site, spin or path than r²SCAN's. DD-PBE0 is PBE0 with 1/ε∞ of exact exchange, here 0.32. A full shell with a wide gap was tested for a magnetic state only in r²SCAN. There is no spin–orbit coupling, and no thermal or zero-point term. A cell's highest filled and lowest empty Kohn–Sham levels are given where they lie at the guest, shifted for its images, which can put them outside the gap.", "cells": "The film is modelled by 5 periodic cells, with no surface, which were chosen from 8 for a low energy and a wide gap. They were quenched from the melt, with springs to keep hot anions from pairing: 5 by the learned potential NEP89, under 1 GPa, at a median of about 8 K/ps. The learned potential PET-MAD-S 1.6 then annealed each briefly and kept whichever of 320 or more local disturbances lowered it, and r²SCAN+rVV10 relaxed it to zero stress. This record uses 2 of them.", "check_against_measurements": "This film and charge haven't been checked. In the method's main check, which it missed, singly charged ions' barriers in SiO₂ and As₂Se₃ were about a quarter too low. Six looser comparisons were from 56% too low to 31% too high, and four disputed or doubtful measurements were missed by factors of 2 to 9.", "known_errors": "Cells' barriers scatter by a median 21% of their mean. A missed chain leaves a barrier too high, and a missed site too low. Searched twice as hard from another seed, 11 barriers under 2.8 eV moved by a mean of 7% (37% at worst). Higher ones are usually too high: 11 moved by a mean of 12% (39% at worst), mostly downwards. The RPA, at r²SCAN's structures, differed from 113 full shells' barriers by a mean of 4%, and VASP's r²SCAN from 14 barriers by 1%. In cells four times as large, 9 barriers at charge +1 moved by a mean of 1.4%, and 3 other saddles weren't found again. Real films have rarer and deeper traps, and other defects, than a few small cells do.", "film_alone": {"atoms_in_a_cell": {"O": 64, "Si": 16, "Zn": 32}, "density_g_per_cm3": 4.56, "r²SCAN_permittivity_at_Γ_as_a_median_of_three_cells": {"static": 9.92, "optical": 3.15}, "gap_at_Γ_eV": {"r²SCAN": 2.85, "r²SCAN+rVV10": 2.79, "PBEsol": 2.27, "HSE06": 4.15, "DD-PBE0": 5.62}}, "definitions": "A cell's barrier is the highest top on the lowest chain of hops found that takes the guest from its lowest site to a site at least 10 Å away, and counts from the lowest site. The search, in r²SCAN, pulled the guest from the low sites in many directions, ran elastic bands between some of them, converged the saddles that mattered, and relaxed to both sides of each. The other methods were run only at the first site and r²SCAN's one or two highest tops, so they can miss their own highest. It's that atom's own barrier, with no field and no other defect. The charge is the whole cell's, and the barrier has no correction for its images. The film's strain energy is that of its atoms as they stand, with the guest taken away, over the untouched film. Its lasting change compares the last site with the first, each emptied and relaxed. Two of the film's atoms count as bonded up to 0.33 Å over their covalent radii's sum, unless both are Si, Ge, B or P and they share two or more N, O or C neighbours. A bond is listed as broken or made only if their distance also changes by over 0.5 Å, and a metal's contacts with metals, Si or Ge aren't listed.", "this_charge's_mean_energy_over_the_stablest_at_mid-gap_eV": {"r²SCAN": 0.0, "HSE06": 0.0}, "mean_barrier_eV": {"r²SCAN": 4.18, "r²SCAN+rVV10": 4.16, "PBEsol": 3.79, "HSE06": 4.21, "DD-PBE0": 4.27}, "methods_spread_percent_of_r²SCAN's": 11, "methods_agree_on_the_cells'_order": true, "rates": {"about": "log₁₀ of the rate a second of such a move, from each method's mean barrier, with an assumed prefactor of 10¹³ a second, no field, and the film and the charge unchanged. An error of 0.2 eV is 1.5 powers of ten at 400 °C.", "100 °C": {"r²SCAN": -43.5, "r²SCAN+rVV10": -43.2, "PBEsol": -38.2, "HSE06": -43.9, "DD-PBE0": -44.7, "r²SCAN's_slowest_and_fastest_cells": [-45.8, -41.0]}, "400 °C": {"r²SCAN": -18.3, "r²SCAN+rVV10": -18.1, "PBEsol": -15.4, "HSE06": -18.5, "DD-PBE0": -19.0, "r²SCAN's_slowest_and_fastest_cells": [-19.6, -17.0]}}, "by_cell": {"cell 1": {"search": "16 paths that a learned potential proposed, 373 pulls and 11 bands met 270 sites and 69 converged saddles, in 22,074 force calls, of which the last 4,673 gained little or nothing. It had gone on from a lower site that was found after it first ended.", "barrier_eV": {"r²SCAN": 4.0, "r²SCAN+rVV10": 3.99, "PBEsol": 3.62, "HSE06": 4.08, "DD-PBE0": 4.14}, "r²SCAN": {"lowest_site": {"film's_bonds_changed": {"broken": {"Zn–O": 24}, "made": {"Zn–O": 19}}, "neighbours_Å": "O 2.18, O 2.20, O 2.21, O 2.42", "guest's_Bader_charge_e": 2.02, "cell's_moment_μB": 0, "film's_strain_energy_eV": 4.27, "atoms_within_3.6_Å_of_the_guest_xyz": "O 1.53 0.51 1.47; O -0.68 2.08 0.20; O 0.84 0.60 -1.95; O -2.01 -0.58 1.22; Si 2.37 -0.90 1.72; O 1.23 -2.01 2.01; O -2.86 -0.31 -1.21; Si -0.05 0.07 -3.23; Zn -1.59 0.17 2.94; O 3.11 -1.20 0.30; Si -3.27 -0.89 0.24; O 0.76 -3.34 -0.53; Si -2.03 2.65 1.00; O 2.08 2.73 -0.71; O -0.33 -1.51 -3.15"}, "highest_top": {"distance_from_the_lowest_site_Å": 4.3, "film's_bonds_changed_since_then": {"broken": {"Zn–O": 18}, "made": {"Zn–O": 18}}, "neighbours_Å": "O 2.16, O 2.20, O 2.37, O 2.42, O 2.45, O 2.53", "guest's_Bader_charge_e": 2.03, "cell's_moment_μB": 0, "film's_strain_energy_eV": 7.8, "atoms_within_3.6_Å_of_the_guest_xyz": "O -0.74 -0.86 -1.84; O 0.39 -2.12 0.41; O 0.11 0.24 2.35; O -1.20 1.60 -1.36; O 1.35 2.04 -0.09; O 2.11 -0.53 -1.28; Si -0.96 0.57 -2.59; Zn -0.96 2.86 0.10; O -3.00 -0.59 0.56; Zn 3.01 0.77 0.05; Zn -0.11 -2.88 -1.43; Si 1.49 0.92 2.83; O 2.72 0.43 1.88; Si 0.29 -2.74 1.90; Zn -2.33 -2.34 1.05; O -2.56 2.04 1.16; O 0.41 1.00 -3.40"}, "hops": [{"top_eV": 3.07, "neighbours_at_the_top_Å": "O 2.18, O 2.20, O 2.27, O 2.32", "next_site_eV": 1.33, "neighbours_there_Å": "O 2.23, O 2.30, O 2.32, O 2.44, O 2.45, O 2.51, O 2.68", "guest_moves_Å": 2.7, "film's_largest_move_Å": 4.1, "lesser_sites_passed": 5}, {"top_eV": 4.0, "neighbours_at_the_top_Å": "O 2.16, O 2.20, O 2.37, O 2.42, O 2.45, O 2.53", "next_site_eV": 3.2, "neighbours_there_Å": "O 2.19, O 2.34, O 2.36, O 2.38, O 2.39, O 2.54, O 2.71", "guest_moves_Å": 2.8, "film's_largest_move_Å": 3.1, "lesser_sites_passed": 4}, {"top_eV": 3.91, "neighbours_at_the_top_Å": "O 2.18, O 2.20, O 2.23, O 2.40, O 2.53, O 2.70", "next_site_eV": 1.56, "neighbours_there_Å": "O 2.23, O 2.26, O 2.29, O 2.33, O 2.41", "guest_moves_Å": 2.0, "film's_largest_move_Å": 3.0}, {"top_eV": 2.83, "neighbours_at_the_top_Å": "O 2.10, O 2.14, O 2.32, O 2.57, O 2.58, O 2.68, Zn 2.78", "next_site_eV": 1.38, "neighbours_there_Å": "O 2.09, O 2.17, O 2.31, O 2.47, O 2.59, O 2.59, Zn 2.92", "guest_moves_Å": 0.8, "film's_largest_move_Å": 3.2, "lesser_sites_passed": 1}, {"top_eV": 2.96, "neighbours_at_the_top_Å": "O 2.10, O 2.20, O 2.26, O 2.47, Zn 3.08", "next_site_eV": 1.93, "neighbours_there_Å": "O 2.13, O 2.17, O 2.25, O 2.40, O 2.71, Zn 2.93", "guest_moves_Å": 3.0, "film's_largest_move_Å": 2.0, "lesser_sites_passed": 5}, {"top_eV": 3.06, "neighbours_at_the_top_Å": "O 2.14, O 2.22, O 2.48, O 2.49, O 2.54", "next_site_eV": 3.05, "neighbours_there_Å": "O 2.12, O 2.21, O 2.25, O 2.34, O 2.56", "guest_moves_Å": 3.1, "film's_largest_move_Å": 2.2, "lesser_sites_passed": 3}], "film's_bonds_changed_at_the_end": {"broken": {"Zn–O": 22}, "made": {"Zn–O": 24}}, "lasting_change_in_the_film_eV": 0.01}}, "cell 2": {"search": "9 paths that a learned potential proposed, 381 pulls (3 of them drawing together atoms of the film that had lost a bond) and 14 bands met 307 sites and 53 converged saddles, in 24,268 force calls, of which the last 8,298 gained little or nothing.", "barrier_eV": {"r²SCAN": 4.36, "r²SCAN+rVV10": 4.34, "PBEsol": 3.96, "HSE06": 4.34, "DD-PBE0": 4.39}, "r²SCAN": {"lowest_site": {"film's_bonds_changed": {"broken": {"Zn–O": 31, "Si–O": 1}, "made": {"Zn–O": 28, "Si–O": 1}}, "neighbours_Å": "O 2.05, O 2.15, O 2.21, O 2.61", "guest's_Bader_charge_e": 1.91, "cell's_moment_μB": 0, "film's_strain_energy_eV": 3.85, "atoms_within_3.6_Å_of_the_guest_xyz": "O 1.75 0.51 0.93; O 0.42 0.98 -1.87; O 1.13 -1.76 -0.71; O -0.64 -2.36 0.93; O -0.45 1.75 2.22; Zn 1.12 0.52 2.77; Si 0.68 -3.06 0.22; O -2.04 -0.26 2.53; Zn -2.46 -2.21 -0.13; Zn -1.31 1.64 -2.56; Si 1.94 1.24 -2.48; Zn 3.06 -1.40 -1.00; Zn -0.89 -1.86 2.86"}, "highest_top": {"distance_from_the_lowest_site_Å": 6.2, "film's_bonds_changed_since_then": {"broken": {"Zn–O": 24, "Si–O": 1}, "made": {"Zn–O": 17, "Si–O": 1}}, "neighbours_Å": "O 2.11, O 2.13, O 2.17, O 2.49", "guest's_Bader_charge_e": 2.03, "cell's_moment_μB": 0, "film's_strain_energy_eV": 8.52, "atoms_within_3.6_Å_of_the_guest_xyz": "O -1.70 -0.64 -1.08; O -0.95 1.76 0.72; O 0.61 1.16 -1.73; O 1.97 0.98 1.16; O -2.05 -1.26 1.39; O 2.21 -1.92 -0.29; O 0.46 -2.41 1.63; Si -2.88 -0.79 0.06; Zn 3.06 -0.35 0.38; Zn 0.33 3.11 0.78; Zn -0.86 1.04 -2.98; Zn -1.31 -3.09 0.36; Si 1.40 -3.11 0.51"}, "hops": [{"top_eV": 2.97, "neighbours_at_the_top_Å": "O 2.21, O 2.26, O 2.33, O 2.48, O 2.70", "next_site_eV": 0.9, "neighbours_there_Å": "O 2.09, O 2.17, O 2.22, O 2.26, Zn 2.98, Zn 3.26", "guest_moves_Å": 2.2, "film's_largest_move_Å": 1.5, "lesser_sites_passed": 3}, {"top_eV": 2.12, "neighbours_at_the_top_Å": "O 2.12, O 2.21, O 2.27, O 2.37, O 2.65, Zn 3.19", "next_site_eV": 0.9, "neighbours_there_Å": "O 2.22, O 2.24, O 2.33, O 2.37, O 2.45, O 2.52", "guest_moves_Å": 2.2, "film's_largest_move_Å": 3.6, "lesser_sites_passed": 2}, {"top_eV": 2.45, "neighbours_at_the_top_Å": "O 2.24, O 2.26, O 2.29, O 2.33, O 2.34", "next_site_eV": 1.88, "neighbours_there_Å": "O 2.15, O 2.29, O 2.35, O 2.42, O 2.51, O 2.71, O 2.72", "guest_moves_Å": 2.6, "film's_largest_move_Å": 2.5, "lesser_sites_passed": 6}, {"top_eV": 4.36, "top_is": "the highest point of a pull or a band, as no saddle converged", "neighbours_at_the_top_Å": "O 2.11, O 2.13, O 2.17, O 2.49", "next_site_eV": 1.81, "neighbours_there_Å": "O 2.08, O 2.10, O 2.33, O 2.51", "guest_moves_Å": 1.8, "film's_largest_move_Å": 2.8, "lesser_sites_passed": 1}, {"top_eV": 2.7, "neighbours_at_the_top_Å": "O 2.06, O 2.13, O 2.32, O 2.71", "next_site_eV": 1.87, "neighbours_there_Å": "O 2.07, O 2.32, O 2.40, O 2.44, O 2.46, O 2.67", "guest_moves_Å": 2.1, "film's_largest_move_Å": 1.4, "lesser_sites_passed": 3}, {"top_eV": 2.63, "neighbours_at_the_top_Å": "O 2.11, O 2.26, O 2.29, O 2.41, O 2.65, O 2.71", "next_site_eV": 1.76, "neighbours_there_Å": "O 2.13, O 2.22, O 2.30, O 2.47, O 2.53", "guest_moves_Å": 3.2, "film's_largest_move_Å": 2.6, "lesser_sites_passed": 3}], "film's_bonds_changed_at_the_end": {"broken": {"Zn–O": 30, "Si–O": 1}, "made": {"Zn–O": 37, "Si–O": 1}}, "lasting_change_in_the_film_eV": 0.51}}}, "doubts": ["Some of these results are doubtful; see the notes after them."], "notes_on_the_results": {"doubts": ["In cell 1 the guest leaves the film damaged, so a lower way probably exists, which may be a collective one.", "The highest top in cell 2 is the highest point of a pull or a band, as no saddle converged, so it's rough.", "In cell 2 the guest leaves the film damaged, so a lower way probably exists, which may be a collective one."]}, "run_times": ["further relaxations at one charge, in r²SCAN at the searches' cutoff, in our DFT code, 2 runs (113 atoms): 87 to 96 s each on one H100.", "a stretch of the search for hops, in r²SCAN at the searches' cutoff, in our DFT code, 6 runs (113 atoms): 345 to 2,163 s each on one H100.", "searches for saddles and their ends with a learned potential, and not DFT, 6 runs (113 atoms): 305 to 692 s each on one shared H100.", "saddles from proposed paths, in r²SCAN at the searches' cutoff, in our DFT code, 3 runs (113 atoms): 141 to 204 s each on one H100.", "relaxations of the film with the guest taken out, in r²SCAN at the searches' cutoff, in our DFT code, 3 runs (112 atoms): 295 to 935 s each on 4 vCPUs (AMD EPYC 9755).", "single points in r²SCAN, with the search for lower states, in our DFT code, 9 runs (112 to 113 atoms): 117 to 638 s each on 8 vCPUs (AMD EPYC 9755).", "single points in r²SCAN, then r²SCAN+rVV10, then PBEsol, with the search for lower states, in our DFT code, 5 runs (113 atoms): 83 to 133 s each on 8 vCPUs (AMD EPYC 9755).", "single points in HSE06, then DD-PBE0, with the search for lower states, in our DFT code, 5 runs (113 atoms): 16 to 31 s each on one H100."]}